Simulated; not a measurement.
{"formula": "BaCa2LaRu", "space_group": "P4/mmm", "property": "Bader charges", "method": {"name": "r²SCAN, with Bader's analysis of the density", "program": "our DFT code", "known_error": "In our tests on over 100 crystals, our DFT code's and VASP's mean charges of an element differed by 0.01 e in the median, and by about 0.3 e at most, in perchlorates, where our DFT code's match a calculation with all the electrons."}, "notes": ["A Bader charge is not an oxidation state: in a salt it's usually smaller, and in an alloy it also counts how the atoms share the space.", "Our own script averages the atoms' charges, and gives any maximum of the density on a bond between two like atoms of a non-metal or metalloid to those atoms.", "Electrons between the atoms, as in an electride, count as an atom's unless the density has a maximum there.", "The remaining notes are on the crystal's structure and ground state.", "r²SCAN can give a metal moments that are too large, or that the real one lacks, and can choose the wrong order."], "caution": "The crystal's structure or ground state is in some doubt; see the notes after the results.", "values": {"mean_charges_e": {"Ba": 0.58, "Ca": 1.0, "La": 0.59, "Ru": -3.05}, "mean_basin_volumes_Å3": {"Ba": 44.0, "Ca": 22.7, "La": 36.5, "Ru": 58.2}, "electrons_outside_the_atoms_per_formula_unit": 0.13}, "structure": {"cell": {"a": 5.984, "c": 5.214}, "sites": [["Ba", "1a", 0, 0, 0], ["Ca", "2e", 0, 0.5, 0.5], ["La", "1c", 0.5, 0.5, 0], ["Ru", "1d", 0.5, 0.5, 0.5]], "relaxed_in": "r²SCAN", "starting_structure": "a calculated one from the Alexandria database"}, "ground_state": {"method": "r²SCAN", "program": "our DFT code", "energy_above_hull_meV_per_atom": 72, "magnetic_order": "ferromagnetic", "kind_of_order_is_decided_in_this_method": false}, "notes_on_the_results": {"notes": ["The density has maxima away from the nuclei, whose 0.13 electrons per formula unit belong to no atom.", "The remaining notes are on the crystal's structure and ground state.", "The magnetic order is undecided, since the lowest states are too close to rank with confidence."]}, "run_times": {"this_property": ["Our DFT code, r²SCAN single point with Bader charges (5 atoms, 640 k-points, spin-polarised): 66 s on 4 vCPUs (AMD EPYC)."]}}